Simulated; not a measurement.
{"title": "an adsorbed PtF₅ taking F from the terrace, and leaving as PtF₆, on Pt(111) with 9 F on the cell's terrace", "sort": "a metal adatom's uptake of a ligand, and its desorption", "process": "chemical etching, by neutral molecules or atoms in a vacuum, with no ions, light or solvent", "equation": "*PtF₅ + *F → PtF₆(g)", "notation": "A star marks an atom or group that is bound to the metal, and (g) one molecule in the gas. The adatom is written with every ligand that touches it, whether or not that also touches the terrace.", "surface": "Pt(111), with one Pt adatom as *PtF₅, and 9 further F on the terrace in each cell (8.4 per nm²). A learned potential relaxed 240 arrangements, and DFT 3 of the lowest that have just those ligands on the adatom, a further F near it and a whole terrace. The lowest that kept those ligands and the terrace in DFT began the search for paths. But the energies count from a form that r²SCAN+rVV10 puts about 0.14 eV lower. It came from a later check, which compared the minima that DFT had already met with any new ones that a learned potential proposed and DFT relaxed, with the further F at any distance. Another may be lower still.", "series": [{"series": "A metal's adatom takes a ligand from the terrace and desorbs (the element that it takes: F; the atoms of that element that it already has: 5; its other ligands, which are O atoms: 0; the atoms of that element on the cell's terrace: 9)", "what_changes": "the metal and its face", "here": "Pt on Pt(111)"}, {"series": "A metal's adatom takes a ligand from the terrace and desorbs (the metal and its face: Pt on Pt(111); the element that it takes: F; its other ligands, which are O atoms: 0; the atoms of that element on the cell's terrace: 9)", "what_changes": "the atoms of that element that it already has", "here": 5}, {"series": "A metal's adatom takes a ligand from the terrace and desorbs (the metal and its face: Pt on Pt(111); the element that it takes: F; the atoms of that element that it already has: 5; its other ligands, which are O atoms: 0)", "what_changes": "the atoms of that element on the cell's terrace", "here": 9}], "method": {"slab": "The slab was cut from the bulk crystal, with 4 atomic layers. The lowest 2 are held at the bulk's places. For this record DFT relaxed all but the 32 held atoms of the slab's 79 (Pt₆₅F₁₄), in a periodic cell of 11.10 by 11.10 Å at 120° (1.07 nm²) that is 25 Å high.", "dft": "Plane-wave PAW DFT, with a cutoff of 570 eV (around which the plane waves fade out), a 3×3 mesh of k-points centred on Γ, Gaussian smearing of 0.2 eV and a dipole correction. Each gas is one molecule in a box, at the same cutoff. Structures were converged on r²SCAN+rVV10's own forces, to 0.03 eV/Å unless a doubt says otherwise, by our optimiser, in which a learned potential only chooses the next point. Each energy is then a single point with a search for lower electronic states, magnetic ones included. The values in rev-vdW-DF2 and RPBE are such single points on r²SCAN+rVV10's structures, and not those methods' own minima or saddles. RPBE has no dispersion term, so can put a state that dispersion binds, as it does a large adsorbed molecule, far too high.", "search": "Paths were searched with the potential PET-MAD (PET-MAD-S 1.6, learned from r²SCAN without spin), with D3(BJ) added. From 6 choices of reacting atoms it relaxed 380 poses with the bonds half made, tried to climb from 14 of them to saddles, and drove the bonds from 40 other starts, and found 20 paths, repeats included. The choices were of these sorts: with F pulled along the terrace; with F pulled off the terrace. 2 of the lowest paths were then tried in DFT. The record gives the lowest, preferring those without side reactions. Each saddle has a negative curvature in DFT, and was followed down on both sides. A lower path, or another reaction altogether, may exist. Beside those counts, a second search from 41 new starts, with another learned potential, offered DFT no further path. A further search with the first potential set a terrace's F down all around the group, and pulled it in from 8 places where it came to rest. That gave no path, or none that looked clearly better, for DFT to follow. Lastly, a learned potential tried 234 hops, turns and uptakes, in search of a lower route, with any minima that the terrace's symmetry or an exchange of like atoms relates taken as one. That gave none.", "zero_point_terms": "They are harmonic, from the vibrations of 10 atoms at and around the reacting bonds, with all the others held.", "warnings": "The optimiser's points go through the program's interface for dynamics, which can warn of a trajectory's energy whenever the search jumps to an unrelated structure. A real change of electronic state at a given structure shows against its single point, and is then listed as a doubt."}, "known_errors": ["This sort of step hasn't been checked against measurements. In a related check of 14 measured bonds of H, O, Cl and I atoms to metals, r²SCAN+rVV10 overbound by a mean 12% (28% in the four with a halogen), where RPBE erred by 5%.", "In 25 such steps whose site and path were searched again, from other seeds and harder, the barrier moved by a mean 0.09 eV (16%). It fell by 0.1 to 0.2 eV in four, and rose by 0.1 to 0.5 eV in six. ", "Energies are electronic ones, extrapolated to no smearing, with no zero-point, thermal or entropy terms and no spin–orbit coupling. They hold for this slab and coverage, and the slab's size wasn't varied for this case.", "The adatom stands for one that a step edge, an ion or earlier etching has supplied, and the cost of making it isn't included. Real metals often etch through a thicker reacted layer, or as dimers and trimers, which weren't calculated."], "doubts": ["The leaving molecule has an open shell, for which semilocal DFT without spin–orbit coupling is less sure. That bears only on the energies to the gas.", "Some of these results are doubtful; see the notes after them."], "reacting_bonds": {"mechanism_searched": "The adatom binds one more F, which may also stay bound to the terrace. The path ends at the adsorbed PtF₆, if that has a minimum, and the desorption is then given only as an energy.", "bonds_to_form": ["Pt65–F72"], "bonds_free_to_break_or_stay": ["Pt51–F72", "Pt63–F72"]}, "outcome": "Three saddles were found on the path. The step's largest rise is from the surface before the step to the products apart. At the path's end the new ligand is on 1 terrace atom.", "values": [{"quantity": "barrier", "definition": "The energy of saddle 3 less that of the surface before the step. It's the path's largest rise from a minimum to a later saddle.", "eV": {"r²SCAN+rVV10": 1.0, "rev-vdW-DF2": 0.97, "RPBE": 0.75}, "agreement": "The slab's 2 methods with dispersion span 0.03 eV, or 3% of r²SCAN+rVV10's value.", "zero_point_term_to_add_eV": {"r²SCAN+rVV10": 0.0}}, {"quantity": "reverse barrier", "definition": "The energy of saddle 3 less that of the path's end. It's the largest such rise on the way back from the path's end, from a minimum that has the new bond, and before any clearly lower one that lacks it.", "eV": {"r²SCAN+rVV10": 0.89, "rev-vdW-DF2": 0.95, "RPBE": 1.19}, "agreement": "The slab's 2 methods with dispersion span 0.06 eV, or 7% of r²SCAN+rVV10's value.", "zero_point_term_to_add_eV": {"r²SCAN+rVV10": -0.02}}, {"quantity": "largest rise", "definition": "Each method's own largest rise from one state to a later one, between the reactants and the products, among the states that it calculated. In r²SCAN+rVV10 it's from the surface before the step to the products apart.", "eV": {"r²SCAN+rVV10": 2.86, "rev-vdW-DF2": 2.15, "RPBE": 0.75}, "agreement": "The slab's 2 methods with dispersion span 0.71 eV, or 25% of r²SCAN+rVV10's value.", "zero_point_term_to_add_eV": {"r²SCAN+rVV10": 0.0}}, {"quantity": "reaction energy"}, {"quantity": "reaction energy before anything leaves"}, {"quantity": "desorption energy of what leaves", "definition": "The energy of the products apart less that of the path's end. It includes the surface's relaxation afterwards, and no barrier to it was searched for. The path's end may not be the adsorbed product's lowest form.", "eV": {"r²SCAN+rVV10": 2.75, "rev-vdW-DF2": 2.13, "RPBE": 0.64}, "agreement": "The slab's 2 methods with dispersion agree on the sign, and span 0.62 eV, or 23% of r²SCAN+rVV10's value. RPBE, without dispersion, has the same sign as r²SCAN+rVV10.", "zero_point_term_to_add_eV": {"r²SCAN+rVV10": -0.03}}, {"quantity": "reaction energy to the lowest adsorbed product found"}, {"quantity": "desorption energy from the lowest adsorbed product found", "definition": "The energy of the products apart less that of this adsorbed product. No barrier to it was searched for.", "eV": {"r²SCAN+rVV10": 3.17, "rev-vdW-DF2": 2.51, "RPBE": 1.05}, "agreement": "The slab's 2 methods with dispersion agree on the sign, and span 0.66 eV, or 21% of r²SCAN+rVV10's value. RPBE, without dispersion, has the same sign as r²SCAN+rVV10."}], "rate_constants": {"about": "log₁₀ of rates in s⁻¹ over one saddle at one site, by harmonic transition-state theory. Each takes its method's energies, and r²SCAN+rVV10's quantum vibrations of the atoms that the zero-point terms cover, with those under 50 cm⁻¹ raised to that. The spread is that of the methods with dispersion. It isn't the whole error, since tunnelling, other paths, anharmonic motion and the other atoms' entropy are left out. None is given where a barrier is too low for the theory, or from a molecule that the method binds by under 3kT. They haven't been checked against measurements, and aren't rates of growth or etching.", "tables": [{"of": "From the surface before the step over saddle 3. The products lie above this saddle, so the whole step can be far slower.", "rates": [{"celsius": 25, "log10_per_second": {"r²SCAN+rVV10": -4.8, "rev-vdW-DF2": -4.2, "RPBE": -0.5}, "spread_in_decades": 0.6}, {"celsius": 250, "log10_per_second": {"r²SCAN+rVV10": 2.6, "rev-vdW-DF2": 2.9, "RPBE": 5.0}, "spread_in_decades": 0.3}, {"celsius": 600, "log10_per_second": {"r²SCAN+rVV10": 6.4, "rev-vdW-DF2": 6.6, "RPBE": 7.9}, "spread_in_decades": 0.2}]}, {"of": "Backwards from the path's end over saddle 3.", "rates": [{"celsius": 25, "log10_per_second": {"r²SCAN+rVV10": -2.2, "rev-vdW-DF2": -3.2, "RPBE": -7.2}, "spread_in_decades": 1.0}, {"celsius": 250, "log10_per_second": {"r²SCAN+rVV10": 4.2, "rev-vdW-DF2": 3.7, "RPBE": 1.4}, "spread_in_decades": 0.5}, {"celsius": 600, "log10_per_second": {"r²SCAN+rVV10": 7.7, "rev-vdW-DF2": 7.3, "RPBE": 6.0}, "spread_in_decades": 0.4}]}]}, "notes": ["In the surface after the step the other adsorbed F atoms are in the lowest arrangement that was relaxed for this record, so the energies to the gas include their rearranging."], "states": {"about": "All of these are r²SCAN+rVV10's, unless a key names another method. An atom's number is its place in the cell, and a bonded neighbour is any atom within about 1.3 times the sum of the covalent radii, which at a saddle can be a mere contact. Energies count from the surface before the step, with any arriving gas far away. An imaginary wavenumber is from DFT's curvature along a direction that the optimiser's model gave, so its size is a lower limit. Atoms' moments are Hirshfeld's. Where a molecule has no bound empty level, its LUMO is a state of its box. A d band's centre is taken from 10 eV below the Fermi level to 5 eV above. The dipole is the whole cell's, and is positive where its positive end is on top.", "in_order": [{"state": "the surface before the step", "is": "a minimum", "energy_eV": 0.0, "lengths_Å": {"Pt65–F72": 5.18, "Pt51–F72": 3.18, "Pt63–F72": 1.91}, "bonded_neighbours_Å": {"Pt51": "9 Pt at 2.69 to 2.92", "Pt63": "F72 1.91, 9 Pt at 2.74 to 2.80", "Pt65": "F69 1.92, F67 1.92, F70 1.97, F66 1.98, F68 1.99, Pt56 2.54", "F72": "Pt63 1.91"}, "bader_charges_e": {"Pt51": 0.17, "Pt63": 0.41, "Pt65": 1.73, "F72": -0.47}, "work_function_eV": 9.01, "d_band_centres_from_the_fermi_level_eV": {"Pt51": -2.51, "Pt63": -2.95, "Pt65": -2.46}, "dipole_e_Å": -1.87}, {"state": "the path's start", "is": "a minimum", "energy_eV": 0.0, "lengths_Å": {"Pt65–F72": 5.19, "Pt51–F72": 3.18, "Pt63–F72": 1.91}}, {"state": "saddle 1", "is": "a saddle", "energy_eV": 0.33, "lengths_Å": {"Pt65–F72": 4.14, "Pt51–F72": 1.94, "Pt63–F72": 2.68}, "angles_deg": {"Pt51–F72–Pt65": 85, "Pt63–F72–Pt65": 130}, "imaginary_wavenumber_per_cm": 20, "bonded_neighbours_Å": {"Pt51": "F72 1.94, 9 Pt at 2.69 to 2.95", "Pt63": "9 Pt at 2.69 to 2.90", "Pt65": "F69 1.89, F67 1.91, F70 1.98, F66 1.98, F68 1.99, Pt56 2.57, Pt57 3.08", "F72": "Pt51 1.94"}, "bader_charges_e": {"Pt51": 0.38, "Pt63": 0.2, "Pt65": 1.73, "F72": -0.49}, "work_function_eV": 8.92, "dipole_e_Å": -1.82, "other_bonds_since_the_reactants": "Pt52–F79 formed"}, {"state": "intermediate 1", "is": "a minimum", "energy_eV": 0.32, "lengths_Å": {"Pt65–F72": 4.04, "Pt51–F72": 1.93, "Pt63–F72": 2.85}, "other_bonds_since_the_reactants": "Pt63–F79 formed"}, {"state": "saddle 2", "is": "a saddle", "energy_eV": 0.43, "lengths_Å": {"Pt65–F72": 3.61, "Pt51–F72": 2.0, "Pt63–F72": 2.87}, "angles_deg": {"Pt51–F72–Pt65": 102, "Pt63–F72–Pt65": 153}, "imaginary_wavenumber_per_cm": 85, "bonded_neighbours_Å": {"Pt51": "F72 2.00, 9 Pt at 2.69 to 2.95", "Pt63": "F79 2.24, 9 Pt at 2.65 to 2.90", "Pt65": "F69 1.89, F67 1.91, F70 1.97, F66 1.98, F68 2.00, Pt56 2.59, Pt57 3.10", "F72": "Pt51 2.00"}, "bader_charges_e": {"Pt51": 0.34, "Pt63": 0.26, "Pt65": 1.74, "F72": -0.51}, "work_function_eV": 8.92, "dipole_e_Å": -1.82, "other_bonds_since_the_reactants": "Pt63–F79 formed"}, {"state": "intermediate 2", "is": "a minimum", "energy_eV": 0.39, "lengths_Å": {"Pt65–F72": 3.37, "Pt51–F72": 2.14, "Pt63–F72": 2.98}, "other_bonds_since_the_reactants": "Pt52–F72 and Pt63–F79 formed"}, {"state": "saddle 3", "is": "a saddle", "energy_eV": 1.0, "lengths_Å": {"Pt65–F72": 2.53, "Pt51–F72": 2.3, "Pt63–F72": 3.93}, "angles_deg": {"Pt51–F72–Pt65": 149, "Pt63–F72–Pt65": 166}, "imaginary_wavenumber_per_cm": 147, "bonded_neighbours_Å": {"Pt51": "F72 2.30, 9 Pt at 2.65 to 2.89", "Pt63": "F79 2.08, 9 Pt at 2.64 to 2.87", "Pt65": "F67 1.87, F69 1.87, F70 1.88, F66 2.02, F68 2.02, Pt56 2.89", "F72": "Pt56 2.11, Pt51 2.30"}, "bader_charges_e": {"Pt51": 0.21, "Pt63": 0.3, "Pt65": 1.89, "F72": -0.56}, "work_function_eV": 8.87, "dipole_e_Å": -1.79, "other_bonds_since_the_reactants": "Pt52–F79, Pt56–F72 and Pt63–F79 formed, and Pt53–F70 and Pt64–F79 parted"}, {"state": "the path's end", "is": "a minimum", "energy_eV": 0.11, "lengths_Å": {"Pt65–F72": 2.01, "Pt51–F72": 3.41, "Pt63–F72": 5.1}, "bonded_neighbours_Å": {"Pt51": "9 Pt at 2.70 to 2.88", "Pt63": "F79 2.12, 9 Pt at 2.65 to 2.86", "Pt65": "F67 1.86, F69 1.87, F70 1.87, F68 2.00, F66 2.00, F72 2.01", "F72": "Pt65 2.01, Pt56 2.09"}, "bader_charges_e": {"Pt51": 0.12, "Pt63": 0.28, "Pt65": 2.1, "F72": -0.56}, "work_function_eV": 9.03, "dipole_e_Å": -1.89, "other_bonds_since_the_reactants": "Pt52–F79, Pt56–F72 and Pt63–F79 formed, and Pt53–F70, Pt56–Pt65 and Pt64–F79 parted"}, {"state": "the surface after the step", "is": "a minimum", "bonded_neighbours_Å": {"Pt51": "F79 1.93, 8 Pt at 2.73 to 2.79", "Pt63": "8 Pt at 2.64 to 2.82"}, "bader_charges_e": {"Pt51": 0.37, "Pt63": 0.1}, "work_function_eV": 7.77, "dipole_e_Å": -1.13}, {"state": "the leaving gas", "is": "a molecule of PtF₆", "lengths_Å": {"Pt65–F72": 1.86}, "bonded_neighbours_Å": {"Pt65": "F68 1.86, F69 1.86, F72 1.86, F67 1.86, F66 1.86, F70 1.86", "F72": "Pt65 1.86"}, "bader_charges_e": {"Pt65": 2.54, "F72": -0.42}, "moments_muB": {"molecule": 2.0, "Pt65": 0.91, "F66": 0.18, "F67": 0.18, "F68": 0.18}, "homo_lumo_gap_eV": {"r²SCAN+rVV10": 0.29}}]}, "structures": {"about": "Positions in Å of the reacting groups and the atoms that hold them, with the vacuum along +z. The minima and saddles are r²SCAN+rVV10's. The slab is periodic in its plane, so two bonded atoms may be printed a cell apart.", "the path's start": "Pt51 2.78 1.72 12.71; Pt53 2.82 6.40 12.84; Pt56 4.21 4.06 12.66; Pt57 5.63 6.50 12.77; Pt60 6.96 4.05 12.86; Pt63 0.04 1.66 12.80; Pt65 4.55 4.69 15.10; F66 6.30 3.78 14.97; F67 4.73 4.99 16.98; F68 5.57 6.38 14.84; F69 3.55 3.07 15.28; F70 2.91 5.76 14.97; F72 0.29 1.78 14.68", "saddle 1": "Pt51 2.74 1.73 12.70; Pt53 2.85 6.42 12.87; Pt56 4.24 4.07 12.75; Pt57 5.64 6.50 12.75; Pt60 6.96 4.05 12.90; Pt63 0.00 1.59 12.69; Pt65 4.70 4.83 15.16; F66 6.45 3.92 15.02; F67 4.91 5.25 17.02; F68 5.64 6.55 14.80; F69 3.82 3.20 15.51; F70 3.02 5.87 15.01; F72 1.98 1.78 14.49", "saddle 2": "Pt51 2.69 1.64 12.68; Pt53 2.82 6.35 12.86; Pt56 4.25 4.04 12.72; Pt57 5.61 6.49 12.76; Pt60 6.95 4.01 12.87; Pt63 -0.07 1.55 12.72; Pt65 4.79 4.72 15.16; F66 6.61 3.95 14.98; F67 5.05 5.13 17.01; F68 5.54 6.54 14.80; F69 4.21 2.97 15.55; F70 3.05 5.61 15.04; F72 2.07 2.48 14.39", "saddle 3": "Pt51 2.87 1.55 12.65; Pt53 2.93 6.33 12.76; Pt56 4.39 4.00 12.81; Pt57 5.69 6.42 12.83; Pt60 7.12 3.96 12.83; Pt63 0.14 1.52 12.75; Pt65 5.15 4.39 15.57; F66 6.97 3.84 14.89; F67 6.09 5.08 17.02; F68 5.40 6.26 14.85; F69 5.02 2.68 16.32; F70 3.45 4.95 16.14; F72 3.41 2.98 14.37", "the path's end": "Pt51 2.84 1.60 12.66; Pt53 2.90 6.37 12.76; Pt56 4.28 3.96 12.79; Pt57 5.65 6.39 12.83; Pt60 7.05 3.98 12.82; Pt63 0.12 1.53 12.76; Pt65 5.56 4.69 16.02; F66 7.01 3.89 14.89; F67 6.86 5.49 17.08; F68 5.50 6.35 14.89; F69 5.59 3.14 17.05; F70 4.18 5.41 17.05; F72 4.15 3.84 14.87"}, "notes_on_the_results": {"doubts": ["The program warned of the electronic state or energy of the surface before the step (unconfirmed nonmagnetic state).", "The program warned of the electronic state or energy of the path's start (unconfirmed nonmagnetic state).", "The program warned of the electronic state or energy of saddle 1 (unconfirmed nonmagnetic state).", "The program warned of the electronic state or energy of intermediate 1 (unconfirmed nonmagnetic state).", "The program warned of the electronic state or energy of saddle 2 (unconfirmed nonmagnetic state).", "The program warned of the electronic state or energy of intermediate 2 (unconfirmed nonmagnetic state).", "The program warned of the electronic state or energy of saddle 3 (unconfirmed nonmagnetic state).", "The program warned of the electronic state or energy of the path's end (unconfirmed nonmagnetic state)."]}, "run_times": ["search for an adatom's site with the learned potential PET-MAD and D3(BJ), 2 runs (79 atoms): 705 to 1,332 s each on 16 vCPUs (AMD EPYC).", "r²SCAN+rVV10 relaxation, with the learned potential PET-MAD choosing the steps, 11 runs (72 to 79 atoms): 192 to 509 s each on 16 vCPUs (AMD EPYC, AMD EPYC 9755, AMD EPYC 9R45, Intel Xeon).", "r²SCAN+rVV10 single point, with a search for lower electronic states, 18 runs (72 to 79 atoms): 677 to 5,591 s each on 16 vCPUs (AMD EPYC, AMD EPYC 9755, Intel Xeon, Intel Xeon 6975P-C).", "r²SCAN+rVV10 relaxations of a molecule in the DFT code, from several shapes and spins (7 atoms): 653 s on 8 vCPUs (AMD EPYC).", "starts for a second search with the learned potential PET-MAD and D3(BJ), 2 runs (79 atoms): 341 to 734 s each on 8 vCPUs (AMD EPYC, Intel Xeon).", "searches for saddles and their ends with a learned potential, and not DFT, 7 runs (79 atoms): 22 to 151 s each on one shared H100.", "single points on a second search's paths with the learned potential PET-MAD and D3(BJ), 2 runs (79 atoms): 81 to 107 s each on 4 vCPUs (AMD EPYC, Intel Xeon).", "search for the step's paths with the learned potential PET-MAD and D3(BJ), 2 runs (79 atoms): 720 to 3,016 s each on 16 vCPUs (AMD EPYC, Intel Xeon).", "r²SCAN+rVV10 search for saddles and their ends in the DFT code, with the learned potential PET-MAD choosing the steps (79 atoms): 7,669 s on 16 vCPUs (Intel Xeon).", "relaxations with the learned potential PET-MAD and D3(BJ) (72 atoms): 356 s on 8 vCPUs (Intel Xeon).", "r²SCAN+rVV10 relaxation of a molecule in the DFT code, with the learned potential PET-MAD choosing the steps (7 atoms): 350 s on 8 vCPUs (Intel Xeon).", "r²SCAN+rVV10 single point of a molecule in the DFT code, with a search for lower electronic states (7 atoms): 193 s on 8 vCPUs (Intel Xeon).", "r²SCAN+rVV10 relaxation of a molecule in the DFT code, with the learned potential PET-MAD choosing the steps (7 atoms): 119 s on 16 vCPUs (AMD EPYC).", "r²SCAN+rVV10 single point of a molecule in the DFT code, with a search for lower electronic states (7 atoms): 64 s on 16 vCPUs (AMD EPYC).", "rev-vdW-DF2 single point of a molecule in the DFT code, with a search for lower electronic states (7 atoms): 158 s on 8 vCPUs (Intel Xeon).", "RPBE single point of a molecule in the DFT code, with a search for lower electronic states (7 atoms): 77 s on 8 vCPUs (Intel Xeon).", "rev-vdW-DF2 single point, with a search for lower electronic states, 2 runs (79 atoms): 670 to 1,422 s each on 16 vCPUs (Intel Xeon, Intel Xeon 6975P-C).", "RPBE single point, with a search for lower electronic states, 2 runs (79 atoms): 1,325 to 1,549 s each on 16 vCPUs (AMD EPYC 9755, Intel Xeon).", "rev-vdW-DF2 single points on 5 structures in the DFT code, with a search for lower electronic states (79 atoms): 5,574 s on 16 vCPUs (AMD EPYC 9755).", "RPBE single points on 5 structures in the DFT code, with a search for lower electronic states (79 atoms): 3,353 s on 16 vCPUs (Intel Xeon 6975P-C).", "r²SCAN+rVV10 force constants by finite differences in the DFT code, 6 runs (72 to 79 atoms): 863 to 7,328 s each on 16 vCPUs (AMD EPYC 9755, Intel Xeon).", "r²SCAN+rVV10 force constants by finite differences in the DFT code (7 atoms): 1,106 s on 8 vCPUs (Intel Xeon).", "search for paths from an adatom's other sides with the learned potential PET-MAD and D3(BJ) (79 atoms): 1,637 s on 16 vCPUs (Intel Xeon).", "relaxations with a learned potential, and not DFT (79 atoms): 1 s on one shared H100."]}